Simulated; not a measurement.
{"material": "amorphous Al₆₁Si₂₁La₁₈ oxynitride with 40% N", "nominal_atomic_percent": {"Al": 26.1, "La": 7.7, "N": 22.89, "O": 34.33, "Si": 8.98}, "how_its_cells_were_made": "The learned potential PET-MAD-S 1.6 cooled 6 melts of about 98 atoms (starting temperature 3700 to 4200 K) at 81 to 92 K/ps, with its pressure corrected to DFT's, to 45% of their starting temperature, and then to 300 K in a few ps. VASP, in r²SCAN+rVV10 without spin, then relaxed each glass's atoms and volume at 0 K. Springs kept the hot anions from pairing. So fast a quench leaves more disorder than a real glass has, and the composition may really crystallise or unmix.", "cell": "Number 2 of 6. One cell's values scatter about the glass's.", "atoms_in_the_cell": {"Al": 26, "La": 8, "N": 22, "O": 34, "Si": 8}, "structure": {"method": "A learned potential's quench, last relaxed in r²SCAN+rVV10 by our DFT code.", "cubic_cell_side_angstrom": 10.756, "positions_angstrom": {"Al": [[1.53, 5.6, 2.72], [7.56, 8.78, 6.81], [9.99, 3.72, 0.36], [0.82, 8.17, 9.35], [1.84, 9.15, 6.54], [9.96, 7.57, 6.94], [8.99, 6.52, 9.19], [1.41, 1.17, 5.27], [2.61, 7.8, 1.09], [6.28, 7.21, 2.87], [7.07, 2.98, 5.22], [7.37, 0.88, 7.94], [4.73, 5.06, 1.26], [7.59, 5.69, 6.71], [7.16, 3.03, 2.11], [1.73, 5.47, 0.18], [3.74, 7.84, 4.38], [1.6, 5.49, 5.54], [9.12, 9.72, 9.18], [4.99, 7.53, 6.85], [5.19, 10.19, 2.87], [3.67, 9.12, 9.09], [10.42, 6.78, 1.14], [9.84, 10.58, 6.45], [4.92, 5.23, 5.23], [0.53, 0.69, 10.18]], "La": [[9.48, 4.76, 3.7], [6.41, 8.46, 10.67], [5.0, 10.66, 6.1], [9.65, 2.99, 7.81], [4.8, 1.75, 10.38], [4.5, 5.02, 8.54], [8.22, 10.62, 3.31], [3.97, 2.29, 3.41]], "N": [[2.13, 9.3, 2.09], [6.52, 9.01, 2.36], [5.8, 5.88, 6.73], [0.94, 4.32, 6.98], [8.32, 4.16, 1.25], [6.1, 6.28, 1.0], [0.41, 4.82, 1.35], [8.47, 8.22, 8.41], [3.95, 0.15, 8.66], [0.0, 6.95, 2.92], [3.77, 8.96, 0.15], [9.83, 1.81, 10.7], [8.78, 6.79, 0.27], [3.02, 5.89, 1.51], [10.73, 6.74, 8.39], [1.13, 7.27, 0.13], [3.35, 2.67, 7.89], [4.3, 0.53, 1.65], [3.28, 5.01, 6.14], [1.08, 9.23, 4.68], [10.5, 4.28, 9.45], [4.98, 6.57, 3.96]], "O": [[7.83, 6.25, 2.86], [4.45, 4.01, 10.57], [7.9, 2.64, 3.68], [5.46, 3.57, 4.9], [2.34, 0.2, 6.53], [2.23, 6.85, 4.13], [0.34, 6.83, 5.66], [1.09, 4.57, 4.09], [2.22, 5.33, 9.23], [2.45, 2.55, 5.39], [8.45, 9.9, 5.65], [2.14, 8.71, 8.32], [0.02, 9.19, 7.01], [10.52, 1.27, 5.8], [8.45, 7.14, 6.1], [8.2, 4.28, 5.77], [6.03, 8.6, 5.98], [5.78, 0.76, 3.98], [9.11, 0.39, 8.01], [4.8, 7.8, 8.59], [7.28, 1.47, 1.27], [5.46, 3.59, 2.11], [2.07, 0.63, 0.28], [6.61, 10.13, 7.83], [8.13, 5.25, 8.32], [10.35, 10.38, 2.7], [3.41, 8.18, 6.16], [7.07, 1.85, 6.56], [1.8, 0.81, 3.61], [1.14, 1.23, 8.6], [4.13, 9.51, 4.07], [10.75, 9.72, 9.84], [8.12, 10.35, 10.5], [7.27, 1.82, 9.45]], "Si": [[2.55, 3.56, 6.69], [7.75, 5.79, 1.22], [0.74, 5.19, 8.47], [3.04, 10.3, 1.05], [0.73, 7.66, 4.24], [8.24, 1.23, 10.71], [2.68, 1.09, 8.06], [1.12, 10.11, 3.18]]}}, "density": {"method": "The volume that VASP's r²SCAN+rVV10 gave after the learned potential's quench.", "known_error": "It was 4% from the measured density (root mean square) in 45 oxide glasses and dense films.", "g_per_cm3": 3.86}, "thermal_conductivity": {"method": "Calculated by the harmonic theory of Allen and Feldman, in r²SCAN+rVV10 without spin, by our plane-wave PAW DFT code. That relaxed the cell's atoms again at its volume, to 0.003 eV/Å, and found its force constants by perturbation theory, at 500 eV and Γ. They were interpolated to 4×4×4 wavevectors, with the long-ranged forces of the Born charges. A mode's diffusivity sums its couplings to the others by the heat flux, and we gave that sum's delta function a Gaussian's standard deviation of 1.5 meV, which is four spacings of the lower half of the modes. The modes have Bose–Einstein statistics, and the structure is frozen at every temperature. Anharmonicity, the long free paths of sound waves, any electrons' heat and a film's interfaces are left out.", "known_error": "It usually reads low, and it failed its check on films. For about 55 bulk oxide glasses at room temperature, it gave a median 0.8 of the measured value, and 0.65 to 1.1 for eight in ten. About a quarter of those were measured as diffusivities, which we multiplied by our own heat capacities. For 19 oxide and nitride films the median was 0.8 too, but that range was 0.5 to 1.6, and it predicted the changes between one laboratory's films no better than assuming none. In–Zn and In–Ga–Zn oxides read 0.45 to 0.75, and no oxide of Hf or Zr could be checked. Other temperatures are nearly unchecked, and the cold values can be much lower still, as Si₃N₄'s was at 100 K.", "at_300_k_w_per_m_k": 0.943, "along_x_y_and_z_at_300_k_w_per_m_k": [0.906, 0.899, 1.02], "by_temperature_w_per_m_k": {"100 K": 0.378, "150 K": 0.584, "200 K": 0.741, "250 K": 0.857, "300 K": 0.943, "400 K": 1.05, "500 K": 1.12, "600 K": 1.16}}, "dielectric_response": {"method": "Perturbation theory in r²SCAN+rVV10 by our DFT code, on a shifted 2×2×2 mesh, with the ions' part from the harmonic modes at Γ. One soft mode can dominate that part in a cell.", "known_error": "These weren't themselves checked against measurements. In 356 oxide cells both constants were a median 2% above those of a method in VASP, whose static constant erred by about 25% against measured oxides. That one was 1.6 to 1.8 times too high for five of nine films with much La or Zr, and only 0.4 to 0.6 of the four highest measured constants, those of Nb₂O₅, SrTa₂O₆, LaLuO₃ and a bismuth borate.", "electronic_dielectric_constant": 3.67, "static_dielectric_constant": 12.2, "mean_born_charges_e": {"Al": 2.65, "La": 3.99, "N": -2.43, "O": -2.09, "Si": 2.98}}, "run_times": ["r²SCAN+rVV10 relaxation, perturbation theory with a field and Allen–Feldman sums in our DFT code (98 atoms): 419 s on 16 vCPUs (AMD EPYC)."]}